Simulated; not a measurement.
{"property": "formation energy and charge levels of a defect in a 2D semiconductor or insulator", "host": "monolayer WS₂ (2H) under 4% biaxial tension", "formula": "WS2", "defect": "an adatom of Ti", "symbol": "Ti_ad", "series": ["Adatoms on monolayer WS₂ under 4% biaxial tension, with what is put in changing", "Ti_ad in monolayer WS₂, with the biaxial strain changing"], "method": "Plane-wave PAW DFT in our DFT code, on a free-standing monolayer that repeats only in its plane, with no symmetry and no vibrations. r²SCAN+rVV10 made 125 rough relaxations in a cell of 48 sites at one k-point, from different sites, remade bonds, random moves and net spins, and from the lowest neutral shapes among 120 relaxations in the learned potential PET-MAD and in another. r²SCAN+rVV10 relaxed the lowest few at each charge in the main cell of 108 sites at Γ, and HSE06, which has no dispersion here, relaxed the lowest few of those, and each charge's shape at the next. r²SCAN+rVV10 also tried HSE06's lowest. rev-vdW-DF2 relaxed only r²SCAN+rVV10's lowest, or failing that HSE06's. Each of these three functionals has its own lattice, which is strained and held. Forces were brought under 0.025 eV/Å. The charges from −2 to +2 were tried. The screened hybrid is a single point on HSE06's structure. It is r²SCAN with a share of exact exchange that follows the sheet's calculated screening, from 6% at short range to 100% at long range. Spin–orbit coupling is only in the values that name it, which are single points with any moment along the normal. Each listed charge's lowest state in the main cell was tested by our DFT code's search for lower electronic states. A charged cell is corrected to a lone defect by our own form of the dielectric-slab correction (after Komsa and others, Phys. Rev. X 4, 031044), with r²SCAN+rVV10's static polarisabilities and the far atoms' potentials.", "lab_check_and_known_error": "This kind missed its lab check for levels, sites and ionisation energies, and passed it for the type of doping. The levels were measured by tunnelling in Mo and W dichalcogenides on substrates, while these sheets are free, and are themselves uncertain by 0.1 to 0.35 eV. With spin–orbit shifts added, HSE06's one-electron levels missed 21 measured depths by 0.30 eV on average (14% of the gap, against a mark of 10%), mostly by being shallower, and ordered 87% of clearly different pairs rightly. Its charge transition levels missed 12 by 0.29 eV (15%), the screened hybrid's by 0.27 (14%), and both ordered only 55% rightly. HSE06 had the measured type of doping in 24 of 26 cases, and the site, shape or spin in 10 of 14, some of them measured on thicker crystals, and two hosts' ionisation energies missed by 3% on average. Before doubtful measurements were set aside those were 25 of 29, 10 of 15 and, for three hosts, 6%. No formation energy was checked against a measurement. In r²SCAN+rVV10, and mostly in Mo and W dichalcogenides, a cell about twice as large moved formation energies and levels by 0.02 eV on average (under 1% of the mean energy or gap), though a shallow carrier's can move by 0.2. In that functional VASP repeated 49 formation energies to 0.02 eV on average (0.7% of their mean size), and 99 levels to under 0.01 eV (0.3% of the gap). In 59 cases from across this kind, a search with three times the starts found an HSE06 state that was over 0.1 eV lower (4% of a typical gap) at 10 of 195 charges, by up to 0.85 eV, though at none in a Mo or W dichalcogenide.", "definitions": "A defect counts as named while its guests stay near their sites and no other atom leaves its own by most of a bond. Other defects of the same atoms, such as swaps, weren't searched in full. Charge transition levels are thermodynamic, between the lowest shapes and spins found at each charge, and include the weakly screened energy of charging a sheet in vacuum. Of the band gaps, only the screened hybrid's and G₀W₀'s have that energy too, so a level just beyond another method's edge (a negative depth) can be inside a free sheet's gap. The screened hybrid's depths can be a few tenths of an eV too large, as its gap is mostly wider than G₀W₀'s and lacks spin–orbit coupling. A substrate or a dielectric would narrow the gap, and make donors and acceptors shallower. A carrier spreads over the cell if its mean weight on the outer half of the atoms is over 60% of that on all. A charge that is only such a carrier isn't counted, and a method that doesn't hold a charge has no value for its levels. A defect that is positive at mid-gap acts as a donor, and one that is negative as an acceptor, while a neutral one may still be a deep trap. There two charges are given where a level lies within 0.1 eV, and a neutral defect's spread carrier counts as given up. The screening length is 2π times the in-plane polarisability. One-electron levels are Kohn–Sham eigenvalues above that method's valence band, aligned by the far atoms with no charge correction. They're among the ten bands on either side of the last filled one, less those that spread over the cell. Without spin or spin–orbit coupling each holds two electrons. HSE06's solid reservoirs have r²SCAN+rVV10's cells, which are scaled to its own minimum unless they hold layers, chains or molecules. In a limit that is rich in one of the host's elements, the monolayer sets the other's, and no further compound is considered. A method in which the monolayer is unstable against its elements has no such limits. Heights count from the bent sheet, and nearest atoms are in Å from the defect's middle, with z along the normal. Moments are Hirshfeld's. A small v is a vacancy.", "notes": ["In HSE06 and r²SCAN+rVV10 neutral Ti_ad is metastable, since the same atoms are lower as another defect, which is described at the end. No barrier between them was calculated, and no other neutral value is of that form.", "Ti_ad(0) has another spin within 0.05 eV in HSE06, so its spin is undecided.", "In HSE06 the level to the charge -1 lies well inside the conduction band, and isn't listed.", "In HSE06 the level to the charge -2 lies well inside the conduction band, and isn't listed.", "In HSE06 the charge +2 is stable over less than 0.15 eV, which is within the method's error."], "host_values": {"lattice_constants_Å": {"HSE06": [3.285], "r²SCAN+rVV10": [3.297], "rev-vdW-DF2": [3.3]}, "bonds_in_HSE06_Å": {"W–S": [2.43]}, "band_gap_eV": {"HSE06": 1.38, "screened hybrid": 1.91, "r²SCAN+rVV10": 1.02, "rev-vdW-DF2": 1.01, "r²SCAN+rVV10 with spin–orbit coupling": 0.99}, "valence_band_from_the_vacuum_eV": {"HSE06": -5.89, "screened hybrid": -6.17, "r²SCAN+rVV10": -5.69, "rev-vdW-DF2": -5.74, "r²SCAN+rVV10 with spin–orbit coupling": -5.67}, "static_screening_length_in_r²SCAN+rVV10_Å": 41.2, "formation_energy_eV_per_formula_unit": {"HSE06": -2.58, "r²SCAN+rVV10": -2.39, "rev-vdW-DF2": -2.34}}, "formation_energy_when_neutral_eV": {"caution": "Some of these results are doubtful; see the notes after them.", "from hcp Ti": {"HSE06": 2.14, "r²SCAN+rVV10": 2.36, "rev-vdW-DF2": 2.8}, "notes_on_the_results": {"caution": ["A carrier spreads over the cell, so this value depends on the cell's size. In r²SCAN+rVV10 it moves by +0.34 eV from Γ to the zone's boundary. At the charge 0 the same atoms were 0.2 eV lower as another defect, in HSE06, which isn't counted."]}}, "energy_released_as_the_free_neutral_atom_joins_the_sheet_eV": {"HSE06": 1.95, "r²SCAN+rVV10": 2.51, "rev-vdW-DF2": 2.61}, "charge_with_the_Fermi_level_at_mid_gap": {"HSE06": "+1", "screened hybrid": "+1", "r²SCAN+rVV10": "+1", "rev-vdW-DF2": "+1"}, "charges_stable_within_the_gap": {"HSE06": [2, 1, 0], "screened hybrid": [2, 1, 0]}, "charge_transition_levels": [{"transition": "(+2/+1)", "from_the_vacuum_eV": {"HSE06": -5.88, "screened hybrid": -6.0, "r²SCAN+rVV10": -6.05, "rev-vdW-DF2": -6.16, "r²SCAN+rVV10 with spin–orbit coupling": -6.05}, "above_the_valence_band_eV": {"HSE06": 0.0, "screened hybrid": 0.17, "r²SCAN+rVV10": -0.36, "rev-vdW-DF2": -0.43, "r²SCAN+rVV10 with spin–orbit coupling": -0.38}, "below_the_conduction_band_eV": {"HSE06": 1.37, "screened hybrid": 1.74, "r²SCAN+rVV10": 1.38, "rev-vdW-DF2": 1.43, "r²SCAN+rVV10 with spin–orbit coupling": 1.37}}, {"transition": "(+1/0)", "caution": "Some of these results are doubtful; see the notes after them.", "from_the_vacuum_eV": {"HSE06": -4.99, "screened hybrid": -5.01, "r²SCAN+rVV10": -5.09, "rev-vdW-DF2": -5.15, "r²SCAN+rVV10 with spin–orbit coupling": -5.09}, "above_the_valence_band_eV": {"HSE06": 0.9, "screened hybrid": 1.16, "r²SCAN+rVV10": 0.6, "rev-vdW-DF2": 0.59, "r²SCAN+rVV10 with spin–orbit coupling": 0.58}, "below_the_conduction_band_eV": {"HSE06": 0.48, "screened hybrid": 0.75, "r²SCAN+rVV10": 0.41, "rev-vdW-DF2": 0.42, "r²SCAN+rVV10 with spin–orbit coupling": 0.41}, "notes_on_the_results": {"caution": ["A carrier spreads over the cell, so this is a shallow, band-like level whose depth is mostly set by the cell's size, above all in the screened hybrid. In r²SCAN+rVV10 it moves by +0.30 eV from Γ to the zone's boundary. At the charge 0 the same atoms were 0.2 eV lower as another defect, in HSE06, which isn't counted."]}}], "agreement_of_the_methods": "HSE06, r²SCAN+rVV10 and rev-vdW-DF2 agree on the sign of the formation energy from the elements, and span 0.66 eV, or 24% of the largest. HSE06, screened hybrid, r²SCAN+rVV10 and rev-vdW-DF2 agree on its charge at mid-gap. From the vacuum, the 4 functionals' (+2/+1) levels span 0.28 eV, or 20% of HSE06's gap. From the vacuum, the 4 functionals' (+1/0) levels span 0.16 eV, or 12% of HSE06's gap.", "states": [{"charge": 2, "method": "HSE06", "net_spin_μB": 2, "structure": "One Ti lies 1.51 Å beyond the sheet's outer plane of atoms, in line with a site of W along the normal, with 3 S at 2.46 Å and 1 W at 3.04 Å.", "largest_moments_μB": ["Ti 1.84"], "Bader_charges_e": ["Ti +1.42"], "one_electron_levels_in_the_gap_eV": {"HSE06": ["1.17: up, empty, 65% on W, 22% on S, 14% on Ti"], "r²SCAN+rVV10 with spin–orbit coupling": ["0.65: empty", "0.83 (×2): empty", "0.87: empty", "0.90: empty"]}, "charge_correction_eV": 3.4, "nearest_atoms": ["Ti 0.00 0.00 3.05", "S 0.00 1.92 1.52", "S -1.67 -0.96 1.52", "S 1.67 -0.96 1.52", "W 0.00 0.00 0.01"]}, {"charge": 1, "method": "HSE06", "net_spin_μB": 3, "structure": "One Ti lies 1.48 Å beyond the sheet's outer plane of atoms, in line with a site of W along the normal, with 3 S at 2.46 Å and 1 W at 2.96 Å.", "largest_moments_μB": ["Ti 2.07", "S 0.07", "S 0.07", "S 0.07", "W 0.07", "W 0.06", "W 0.06"], "Bader_charges_e": ["Ti +1.27"], "one_electron_levels_in_the_gap_eV": {"HSE06": ["0.91: up, filled, 51% on W, 25% on S, 25% on Ti"], "r²SCAN+rVV10 with spin–orbit coupling": ["0.67: filled"]}, "charge_correction_eV": 0.97, "nearest_atoms": ["Ti 0.00 0.00 3.03", "S 0.00 1.96 1.54", "S 1.70 -0.98 1.54", "S -1.69 -0.98 1.54", "W 0.00 0.00 0.07"], "next_states_found": [{"higher_by_eV": {"HSE06": 0.12}, "net_spin_μB": 1, "structure": "One Ti lies 1.46 Å beyond the sheet's outer plane of atoms, in line with a site of W along the normal, with 3 S at 2.44 Å and 1 W at 2.98 Å. Its moments are opposed (a broken-symmetry state), so this isn't a true gap between multiplets."}]}, {"charge": 0, "method": "HSE06", "net_spin_μB": 2, "structure": "One Ti lies 1.45 Å beyond the sheet's outer plane of atoms, in line with a site of W along the normal, with 3 S at 2.46 Å and 1 W at 2.92 Å.", "largest_moments_μB": ["Ti 2.16", "W -0.14", "S 0.08", "S 0.08", "S 0.08", "W -0.08", "W -0.08"], "Bader_charges_e": ["Ti +1.18"], "electrons_spread_over_the_cell": 1, "one_electron_levels_in_the_gap_eV": {"HSE06": ["0.90: up, filled, 39% on W, 36% on Ti, 24% on S"], "r²SCAN+rVV10 with spin–orbit coupling": ["0.10 (×2): filled", "0.70: filled"]}, "nearest_atoms": ["Ti 0.00 0.00 3.00", "S -1.70 -0.98 1.53", "S 0.00 1.97 1.53", "S 1.71 -0.98 1.53", "W 0.00 0.00 0.07"], "next_states_found": [{"higher_by_eV": {"HSE06": 0.01}, "net_spin_μB": 4, "structure": "One Ti lies 1.46 Å beyond the sheet's outer plane of atoms, in line with a site of W along the normal, with 3 S at 2.45 Å and 1 W at 2.94 Å."}, {"higher_by_eV": {"HSE06": 0.4}, "net_spin_μB": 0, "structure": "One Ti lies 0.29 Å beyond the sheet's outer plane of atoms, in a hollow, with 3 S at 2.29 (×2) and 2.40 Å and 5 W at 2.35, 3.42 (×2) and 3.82 (×2) Å. Of the host's atoms, these have drawn apart: S–W from 2.43 to 3.47 Å (×2)."}]}], "lowest_neutral_shapes_of_the_search": [{"method": "r²SCAN+rVV10, roughly, in the small cell", "above_the_lowest_eV": 0.0, "net_spin_μB": 2, "structure": "One Ti lies 1.42 Å beyond the sheet's outer plane of atoms, in line with a site of W along the normal, with 3 S at 2.43 Å and 1 W at 2.91 Å."}, {"method": "r²SCAN+rVV10, roughly, in the small cell", "above_the_lowest_eV": 0.02, "net_spin_μB": 0, "structure": "One Ti lies 0.28 Å beyond the sheet's outer plane of atoms, in a hollow, with 3 S at 2.29 (×2) and 2.39 Å and 5 W at 2.36, 3.42 (×2) and 3.80 (×2) Å. Of the host's atoms, these have drawn apart: S–W from 2.44 to 3.49 Å and S–W from 2.44 to 3.50 Å."}, {"method": "r²SCAN+rVV10, roughly, in the small cell", "above_the_lowest_eV": 0.1, "net_spin_μB": 2, "structure": "One Ti lies 0.87 Å beyond the sheet's outer plane of atoms, in a hollow, with 3 S at 2.24 and 2.37 (×2) Å and 3 W at 2.58, 3.81 and 3.86 Å. Of the host's atoms, these have drawn apart: S–W from 2.44 to 3.48 Å."}, {"method": "r²SCAN+rVV10, roughly, in the small cell", "above_the_lowest_eV": 0.2, "net_spin_μB": 4, "structure": "One Ti lies 1.07 Å beyond the sheet's outer plane of atoms, in a hollow, with 3 S at 2.30 Å and 3 W at 3.18 and 3.20 (×2) Å."}], "the_same_neutral_atoms_as_another_defect": {"lower_by_eV": {"HSE06": 0.22, "r²SCAN+rVV10": 0.38}, "method": "HSE06", "net_spin_μB": 0, "structure": "One S lies 1.23 Å outwards and 0.97 Å sideways from a site of S, with 1 Ti at 2.13 Å and 1 W at 2.68 Å. From it, that site's other neighbours are 2 W at 3.89 Å. One Ti lies 0.41 Å outwards and 0.98 Å sideways from a site of S, with 3 S at 2.13 and 2.53 (×2) Å and 4 W at 2.64 (×2), 3.30 and 3.45 Å."}, "run_times": ["r²SCAN+rVV10 single point in our DFT code (48 atoms): 14 s on 4 vCPUs (AMD EPYC).", "r²SCAN+rVV10 rough relaxations of the search, up to eight in turn, in our DFT code, 21 runs (49 atoms): 58 to 3,608 s each on 4 vCPUs (AMD EPYC, AMD EPYC 9755, Intel Xeon).", "relaxations with a learned potential, and not DFT (49 atoms): 7 s on one shared H100.", "relaxations with the learned potential PET-MAD, and not DFT (49 atoms): 112 s on 16 vCPUs (AMD EPYC).", "r²SCAN+rVV10 single point in our DFT code, 6 runs (108 to 109 atoms): 31 to 156 s each on 16 vCPUs (AMD EPYC, AMD EPYC 9755, Intel Xeon, Intel Xeon 6975P-C).", "r²SCAN+rVV10 relaxation in our DFT code, 17 runs (109 atoms): 42 to 540 s each on 16 vCPUs (AMD EPYC, Intel Xeon, Intel Xeon 6975P-C, Intel Xeon Platinum 8488C).", "HSE06 single point in our DFT code (108 atoms): 100 s on 16 vCPUs (AMD EPYC).", "HSE06 relaxation in our DFT code, 15 runs (109 atoms): 14 to 61 s each on one H100.", "r²SCAN+rVV10 search for a lower electronic state in our DFT code, 7 runs (109 atoms): 155 to 712 s each on 16 vCPUs (AMD EPYC, AMD EPYC 9755, Intel Xeon 6975P-C, Intel Xeon Platinum 8488C).", "HSE06 search for a lower electronic state in our DFT code, 6 runs (109 atoms): 32 to 53 s each on one H100.", "screened hybrid single point in our DFT code (108 atoms): 735 s on 16 vCPUs (AMD EPYC).", "screened hybrid single point with a search for a lower electronic state in our DFT code, 4 runs (109 atoms): 79 to 106 s each on one H100.", "rev-vdW-DF2 single point in our DFT code (108 atoms): 43 s on 16 vCPUs (Intel Xeon).", "rev-vdW-DF2 relaxation with a search for a lower electronic state in our DFT code, 4 runs (109 atoms): 166 to 309 s each on 16 vCPUs (AMD EPYC, AMD EPYC 9755, Intel Xeon 6975P-C).", "r²SCAN+rVV10 spin–orbit single point in our DFT code (108 atoms): 14 s on one H100.", "r²SCAN+rVV10 spin–orbit single point with a search for a lower electronic state in our DFT code, 4 runs (109 atoms): 26 to 34 s each on one H100."]}